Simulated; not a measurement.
{"formula": "In3TeSe3", "space_group": "R-3", "property": "lattice thermal conductivity", "of": {"temperature_K": 600}, "method": {"name": "the phonons' Boltzmann equation with three-phonon, four-phonon and isotope scattering but none by electrons, and wave-like tunnelling between branches, on forces from r²SCAN+rVV10", "program": "The DFT code, phono3py 4.13 and FourPhonon 1.3, with our own scripts for the force constants", "known_error": "Our test against measurement left out runs that failed such a check."}, "notes": ["The crystal is taken as perfectly ordered, and any mixing of its elements on one kind of site, as in a solid solution, would usually lower the conductivity, and greatly if their masses differ widely.", "The supercells' electrons are smeared by 0.2 eV, which weakens any anomaly that comes from the Fermi surface.", "Wavevectors q are in the reciprocal axes of the conventional cell.", "The values leave out spin–orbit coupling."], "caution": "Some of these results are doubtful; see the notes after them.", "values": {"conductivity_W_per_m_K": null}, "structure": {"cell": {"a": 6.995, "c": 29.294}, "sites": [["In", "18f", 0.0003, 0.3521, 0.4285], ["Te", "6c", 0, 0, 0.1668], ["Se", "18f", 0.0008, 0.3174, 0.6149]], "relaxed_in": "r²SCAN+rVV10", "starting_structure": "a calculated one from the Alexandria database"}, "ground_state": {"method": "r²SCAN+rVV10", "program": "dft", "energy_above_hull_meV_per_atom": 109, "magnetic_order": "none"}, "notes_on_the_results": {"notes": ["The conductivity isn't settled, since much of the heat would pass by tunnelling between modes, which this method overestimates in a crystal of weakly bound layers, chains or molecules.", "The solution itself came to 0.69 W/(m K), as a mean over directions. That and the figures below may be far off, and count as no values. The force constants were fitted to the forces in 100 randomly displaced supercells, without the long-range forces of Born charges, which need a gap.", "By direction, the solution came to 0.87 W/(m K) in the plane of a and b, and 0.32 along c. The lowest isn't settled, since much of it is tunnelling between modes, which this method overestimates across weakly bound layers or chains.", "In r²SCAN+rVV10 the crystal has no gap, or one of under 0.1 eV. Heat that electrons carry, which is most of a good metal's, is left out, and so is their scattering of phonons. In our test, InAs, InSb and black phosphorus, whose calculated gaps are under 0.1 eV, came within 13% of their measured conductivities. Cu, TiC and θ-TaN came within 15% of the lattice's part in published calculations that have that scattering, but W was 4 times as high. Al was about 2 to 3.5 times as high as published even without it. TiN, HfN, TaC and NbC, which were checked for their high values, were 4 to 9 times as high as published lattice parts.", "The heat capacity is 1.39 MJ/(m³ K). In displacements as large as classical thermal motion's, the cubic forces are 30% of the harmonic ones. The strongest bonds set that figure, which says little of a loosely held atom. Over all the modes, most of which carry little heat, the phonons' widths are on average 7.2% of their frequencies. Four-phonon collisions make 15% of the scattering of those that carry the heat.", "Half of the heat is carried by phonons below 24 cm⁻¹, and nine tenths below 57, in a spectrum that reaches 205 and whose widest gap runs from 122 to 156. Half is carried by free paths of over 21 nm, in modes that hold 0.51% of the heat capacity. Half is carried by phonons that are faster than 1.6 km/s, and half by those that live longer than 11 ps. These medians follow whichever modes still carry the heat, so more scattering can raise them.", "By frequency, in steps of 10 cm⁻¹ from zero, the shares of the heat are 6, 20, 38, 18, 5, 3, 3 and 2%, with 4% above 80. By branch, counted from the lowest at each wavevector, the first 6 carry 17, 34, 30, 3, 2 and 2%, and the other 36 together 12%.", "These are the 8 modes with the largest shares of the heat on this mesh of 729 wavevectors, each with its number of equivalent wavevectors, its frequency, speed and lifetime, and their joint share: branch 3 at q = (1/9, 0, 0), ×6, 22 cm⁻¹, 3.4 km/s, 24 ps, 8.4%; branch 3 at q = (1/9, 0, 1/3), ×6, 22 cm⁻¹, 3.2 km/s, 19 ps, 4.8%; branch 3 at q = (0, 1/9, 1/3), ×6, 23 cm⁻¹, 3.2 km/s, 16 ps, 4.1%; branch 2 at q = (1/9, 0, 0), ×6, 12 cm⁻¹, 1.9 km/s, 32 ps, 3.8%; branch 3 at q = (0, 0, 1/3), ×2, 10 cm⁻¹, 2.5 km/s, 62 ps, 2.5%; branch 2 at q = (0, 1/9, 1/3), ×6, 13 cm⁻¹, 1.9 km/s, 25 ps, 2.2%; branch 2 at q = (1/9, 0, 1/3), ×6, 13 cm⁻¹, 1.9 km/s, 20 ps, 1.8%; branch 1 at q = (1/9, 0, 1/3), ×6, 11 cm⁻¹, 1.6 km/s, 25 ps, 1.7%. The modes nearest Γ also stand for the longer waves that the mesh misses, so their shares, and those of the lowest frequencies, depend on the mesh. The four-phonon rates are sampled at random, so the lifetime and share of a mode that is scattered mostly that way can be far off.", "It would be 17% higher without four-phonon scattering, the same with one isotope of each element, and 1% lower by relaxation times, which treat every collision as resisting the flow. Tunnelling between modes gives 21% of it, or 0.14 W/(m K), which is left out of the shares of the heat above. Our own correction for the longest sound waves, which phono3py's mesh samples poorly, gives 11% of the conductivity. In grains of 100 nm, whose walls scatter every phonon, it is 0.56 W/(m K), or 81% as much. That includes 0.14 W/(m K) of tunnelling, which was calculated again with the walls' scattering added to the modes' widths. Of the heat in those grains, tunnelling aside, half is carried below 26 cm⁻¹ and nine tenths below 64, and the lowest three branches carry 76%. Tunnelling isn't calculated again for the mean values without four-phonon scattering and with one isotope of each element, but is held at 0.14 W/(m K).", "By the fitted force constants, the lowest optical mode at Γ is 33 cm⁻¹, with 61% of its kinetic energy on In and 36% on Se; and the lowest mode of the waves that double the cell, at q = (0, 0, 3/2), is 16 cm⁻¹, moving the atoms mostly perpendicular to c, with 48% of its kinetic energy on In, 31% on Se and 21% on Te. Under 40 cm⁻¹ the fit can be off by tens of cm⁻¹, and can hide a weak instability. A mode can be low because its atoms are heavy, so these shares needn't show which atom is held most loosely.", "At 600 K its phonons are strongly damped. Heat then also shifts their frequencies, which is left out, and can change the value by a third or more.", "A separate calculation of its harmonic spectrum, by frozen waves, found no imaginary mode at its own wavevectors."]}, "run_times": {"this_property": ["Drawing of randomly displaced supercells: 2 s on 4 vCPUs (AMD EPYC).", "r²SCAN+rVV10 single point, 104 runs: from 20 s (42 atoms, 12 k-points) to 2.4 min (70 atoms, 40 k-points) on 16 vCPUs, summing to 97 min.", "phono3py and FourPhonon, phonon Boltzmann transport with three-phonon scattering and randomly sampled four-phonon processes, after a fit of force constants to given forces (14 atoms, 729 three-phonon q-points): 8.5 min on 16 vCPUs (AMD EPYC).", "Together these used 28 vCPU-hours."]}}